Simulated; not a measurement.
{"formula": "Cs2KCrH6", "space_group": "Fm-3m", "property": "refractive index and optical absorption", "method": {"name": "r²SCAN by independent particles, moved to HSE06's gap, without excitons, local fields, phonons or spin–orbit coupling", "program": "dft", "known_error": "We have no test on magnets, and in our tests on 54 other crystals with direct gaps over 1.2 eV, it missed the refractive index measured below the gap by 3% on average."}, "notes": ["In a magnet one shift for all transitions is crude, and those within an ion's own shell, which colour many such crystals, are missing.", "HSE06 can open a false gap in a magnetic chalcogenide, pnictide or intermetallic compound of V, Cr, Fe, Co or Ni that is really a metal, or make a real gap far too wide: in one of our tests three times the measured one.", "The onsets share the error of HSE06's gap. In our tests on 44 magnetic insulators of 3d metals, HSE06 missed the measured gap, mostly an edge of absorption, by 0.7 eV on average, and was usually too wide.", "The remaining notes are on the crystal's structure and ground state.", "r²SCAN can choose the wrong magnetic order, or give one to a crystal that really has none."], "caution": "Some of these results are doubtful; see the notes after them.", "structure": {"cell": {"a": 8.924}, "sites": [["Cs", "8c", 0.25, 0.25, 0.25], ["K", "4a", 0, 0, 0], ["Cr", "4b", 0.5, 0.5, 0.5], ["H", "24e", 0.3023, 0, 0]], "relaxed_in": "r²SCAN", "starting_structure": "a calculated one from the Alexandria database"}, "values": {"refractive_index_at_long_wavelengths": 1.74, "electronic_permittivity": 3.03, "refractive_index_at_589_nm": 1.78, "abbe_number": 30, "onset_of_direct_absorption_at_1_per_μm_eV": 5.36, "onset_above_band_gap_eV": 0.54, "onset_of_direct_absorption_at_10_per_μm_eV": 5.68, "direct_absorption_at_589_nm_per_μm": 0, "efficiency_of_an_ideal_solar_cell_0.5_μm_thick_by_direct_absorption_percent": 0.0}, "ground_state": {"method": "r²SCAN", "program": "dft", "energy_above_hull_meV_per_atom": 0, "magnetic_order": "antiferromagnetic"}, "notes_on_the_results": {"notes": ["Every transition is moved up by 1.46 eV, which makes the least direct gap 4.82 eV, as in HSE06. That is also its band gap.", "The transition across r²SCAN's least direct gap is forbidden or nearly so: its Kane energy 2|p|²/m is under 0.01 eV. The first transition at that point whose mean Kane energy is 1 eV or more lies 0.79 eV higher.", "Direct absorption that is under 1 per μm, but can still matter in a thick piece, begins at the least direct gap of 4.82 eV.", "Some polarisation reaches 1 per μm at 5.08 eV, and at 5.38 eV all of them do, a spread of 0.29 eV. In between, the strongest absorption falls back to 0.66 per μm, at 5.30 eV.", "Up to 12 eV, the mean ε₂, smoothed by 0.1 eV, has peaks of 6.0 at 6.3 eV, 3.6 at 7.2 eV, 4.1 at 8.6 eV and 1.9 at 10.8 eV.", "The order of its spins splits polarisations that the given structure makes alike, so the spread of the onsets is unsure, and the birefringence may owe something to that order.", "The remaining notes are on the crystal's structure and ground state.", "Without a U, the gap in r²SCAN of a compound with moments on an open d shell can be several times too narrow."]}, "run_times": {"this_property": ["HSE06 single point with band energies (20 atoms, 25 k-points, bands at 3 k-points, spin-polarised): 22 s on 16 vCPUs (Intel Xeon).", "r²SCAN single point with independent-particle optics (20 atoms, 108 k-points, 128 bands, k·p interpolation between the k-points, spin-polarised): 23 s on 16 vCPUs (Intel Xeon).", "r²SCAN single point with independent-particle optics (20 atoms, 108 k-points, 1 k-point for the optics, 45 empty bands, spin-polarised): 11 s on 16 vCPUs (Intel Xeon).", "Together these used 15 vCPU-minutes."]}}